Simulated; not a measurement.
{"formula": "MgZrPd2Bi2", "space_group": "I-42d", "property": "relaxed structure and formation energy", "method": {"name": "r²SCAN", "program": "dft", "known_error": "On compounds other than oxides and halides in our tests, it missed measured formation enthalpies by 0.06 eV per atom and volumes by 1.6% on average. Its competing phases and elements may have used one too. Put on one zero, their energies agreed within 0.13 meV per atom in nine of ten, but about one magnetic run in fifty ended in another state."}, "notes": ["A learned potential took the relaxation's first steps, and DFT finished it. No distortion of lower symmetry was looked for, except any that an order of spins or orbitals brings, so the crystal may be unstable against one.", "The hull is built from a list of measured and predicted phases of these elements, in the same method. Most of those were relaxed by a learned potential and then loosely by DFT, which in a few left the potential's cell as it was.", "In our tests the cohesive energies of 22 transition metals missed by 0.4 eV per atom on average, and a compound carries its elements' errors in proportion.", "Without spin–orbit coupling, which lowers free atoms of Tl, Pb, Bi and Po, the cohesive energy is too high.", "Our list of phases has no other structure of this formula, so none was compared."], "caution": "Some of these results are doubtful; see the notes after them.", "values": {"formation_energy_eV_per_atom": -0.613, "energy_above_hull_meV_per_atom": 0, "cohesive_energy_eV_per_atom": 3.97, "band_gap_eV": 0.0, "states_at_fermi_level_per_eV_per_atom": 0.01, "unenhanced_sommerfeld_coefficient_mJ_per_K2_per_mol_of_atoms": 0.02, "density_g_per_cm3": 9.13, "volume_Å3_per_atom": 22.63, "magnetic_order": "none", "formation_energy_with_spin_orbit_eV_per_atom": -0.568, "band_gap_with_spin_orbit_eV": 0.0, "states_at_fermi_level_with_spin_orbit_per_eV_per_atom": 0.012, "dimensions_of_bonding": 3, "is_polar": false, "nearest_neighbours_Å": {"Zr–Pd": 2.76, "Pd–Bi": 2.79, "Mg–Pd": 2.85}, "neighbours": {"Mg": "4 Pd at 2.85 Å and 6 Bi (2 at 3.19 and 4 at 3.23 Å)", "Zr": "4 Pd at 2.76 Å and 6 Bi (4 at 3.23 and 2 at 3.31 Å)", "Pd": "2 Zr at 2.76 Å, 4 Bi (2 at 2.79 and 2 at 2.82 Å) and 2 Mg at 2.85 Å", "Bi": "4 Pd (2 at 2.79 and 2 at 2.82 Å), 3 Mg (1 at 3.19 and 2 at 3.23 Å) and 3 Zr (2 at 3.23 and 1 at 3.31 Å)"}, "lowest_mixture_of_other_formulas": null, "energy_above_that_mixture_meV_per_atom": null}, "structure": {"cell": {"a": 6.465, "c": 12.996}, "sites": [["Mg", "4a", 0, 0, 0], ["Zr", "4b", 0, 0, 0.5], ["Pd", "8d", 0.2623, 0.25, 0.125], ["Bi", "8c", 0, 0, 0.2454]], "relaxed_in": "r²SCAN", "before_relaxation": {"source": "a calculated one from the Open Quantum Materials Database", "space_group": "I-42d", "cell": {"a": 6.497, "c": 13.073}, "sites": [["Mg", "4a", 0, 0, 0], ["Zr", "4b", 0, 0, 0.5], ["Pd", "8d", 0.2589, 0.25, 0.125], ["Bi", "8c", 0, 0, 0.2468]]}}, "notes_on_the_results": {"notes": ["The values with spin–orbit coupling rest on a further run, with no atom moved. All the others leave it out. In our tests on four compounds of Pb, formation energies lay 0.12 eV per atom below measured enthalpies on average without the coupling, and 0.03 below with it. The coupling's change in the states at the Fermi level is only rough, above all near a band's edge, since its tetrahedra aren't corrected for the bands' curvature.", "The states at the Fermi level are averaged over about 0.1 eV. The mesh of k-points doesn't resolve so few, so they and the Sommerfeld coefficient are only rough.", "The formation energy is relative to hcp Mg, ω-Zr (lower in r²SCAN than its usual form), fcc Pd (ferromagnetic in r²SCAN, unlike the real metal; the moments lower it by about 10 meV per atom) and rhombohedral Bi.", "The relaxed crystal is itself among the listed phases, one from OQMD.", "No moments survive from a start with parallel spins.", "Any gap is under 0.05 eV, as the valence and conduction bands touch or nearly do. They are at most 0.01 eV apart.", "With spin–orbit coupling it has no gap, as the valence and conduction bands touch.", "Its bands, in r²SCAN, touch or overlap only slightly, and that functional can close a real gap."]}, "run_times": {"relaxation_and_ground_state": ["The learned potential PET-MAD, first guess at the structure, which DFT may not use (12 atoms): 18 s on 4 vCPUs (Intel Xeon).", "r²SCAN single point, 5 runs (12 atoms): from 11 s (75 k-points, light settings) to 19 s (75 k-points, spin-polarised, light settings) on 4 vCPUs (AMD EPYC), summing to 84 s.", "r²SCAN relaxation (12 atoms, 75 k-points, 5 steps): 29 s on 4 vCPUs (AMD EPYC).", "r²SCAN single point with band energies, 5 runs (12 atoms, 75 k-points): from 16 s (bands at 12 k-points) to 34 s (bands at 61 k-points) on 4 vCPUs (AMD EPYC), summing to 2.0 min.", "r²SCAN single point with band energies (12 atoms, 75 k-points, bands at 279 k-points): 49 s on 16 vCPUs (AMD EPYC).", "r²SCAN single point with density of states (12 atoms, 75 k-points, 600-point k-mesh for the density of states): 38 s on 4 vCPUs (AMD EPYC).", "r²SCAN+SOC single point with density of states (12 atoms, 75 k-points, 600-point k-mesh for the density of states): 90 s on 16 vCPUs (AMD EPYC).", "r²SCAN+SOC single point with band energies, 2 runs (12 atoms, 75 k-points): 22 s (bands at 10 k-points) and 57 s (with a search for the band edges over many further k-points) on 16 vCPUs (AMD EPYC).", "Together these used 77 vCPU-minutes."]}}